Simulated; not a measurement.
{"formula": "La2Cu3AlGe4", "space_group": "P-4m2", "property": "optical response and colour of a metal", "method": {"name": "r²SCAN", "program": "dft", "known_error": "In our tests on 21 metals, its reflectance near 633 nm missed the measured one by 4 percentage points in the median, but by 19 to 28 in copper, TiN and AuAl₂, and in an earlier test by 38 in VN."}, "notes": ["The spectrum is that of independent particles, without local fields or spin–orbit coupling. The free electrons' damping isn't calculated, but taken as 0.1 eV. The transitions between bands are smeared by 0.1 eV, and their lifetimes, which would smooth peaks and dips, are left out.", "A reflectance is a flat surface's at normal incidence, and the colour is that of its mirror reflection in daylight. They and ε are means over polarisations. The film is free-standing and has that mean ε, and the sunlight is AM1.5G. The sphere is far smaller than the wavelength, and a value for a range is a mean over photon energy.", "r²SCAN puts the filled d bands of Cu too high, so any transitions from them begin too low, in a true metal by some tenths of an eV. r²SCAN misplaces the f levels of La, so the transitions from or to them are unreliable.", "The lowest plasmon is taken as the first energy at which ε₁ rises through zero with an ε₂ under 2, or under 5 if that zero is sharp. The strongest peak of energy loss can lie far higher. Over 8 eV ε₁ often grazes zero, so the plasmon can be many eV wide, and another zero could have counted. Its energy hasn't been tested against measurement."], "structure": {"cell": {"a": 4.23, "c": 10.388}, "sites": [["La", "2g", 0, 0.5, 0.2574], ["Cu", "1a", 0, 0, 0], ["Cu", "2g", 0, 0.5, 0.6253], ["Al", "1b", 0.5, 0.5, 0], ["Ge", "1c", 0.5, 0.5, 0.5], ["Ge", "1d", 0, 0, 0.5], ["Ge", "2g", 0, 0.5, 0.8589]], "relaxed_in": "r²SCAN", "starting_structure": "a calculated one from the Alexandria database"}, "values": {"unscreened_plasma_energy_of_free_electrons_eV": 3.08, "least_unscreened_plasma_energy_over_polarisations_eV": 1.48, "polarisation_of_plasmon_and_onset": "across c", "lowest_plasmon_eV": 14.64, "interband_onset_eV": null, "reflectance_percent": {"450 nm": 52, "550 nm": 54, "633 nm": 53, "650 nm": 53}, "permittivity_at_633_nm": {"ε1": 4.4, "ε2": 23}, "interband_ε2": {"0.5 eV": 48, "0.75 eV": 34, "1 eV": 28, "1.25 eV": 27, "1.5 eV": 24, "2 eV": 23, "3 eV": 18, "5 eV": 9.8}, "colour_CIELAB": {"L*": 78, "a*": 0, "b*": 1, "C*": 1}, "sunlight_absorbed_by_an_opaque_piece_percent": 44, "daylight_through_a_10_nm_film_percent": 20, "width_of_hyperbolic_range_eV": 0.0, "absorption_of_a_small_sphere_in_water_um2_per_um3": {"400 to 700 nm": 12, "700 to 1350 nm": 5.1}, "mean_interband_ε2_from_800_to_2500_nm": 31}, "ground_state": {"method": "r²SCAN", "program": "dft", "energy_above_hull_meV_per_atom": 12, "magnetic_order": "none"}, "notes_on_the_results": {"notes": ["The free electrons' plasma energy is 3.08 eV (3.6 across c and 1.5 along c). The plasmon is given for light polarised across c, where the crystal conducts best. That polarisation's ε₁ first rises through zero at 1.44 eV, but with an ε₂ of 23 that is too damped to count as a plasmon. The lowest zero that is sharp, or has little loss, is the plasmon at 14.64 eV.", "For light polarised across c, the ε₂ of the transitions between bands is already over 1 at 0.3 eV, the lowest energy that is looked at, so no onset is given. A clear window, in which it stays under 1 just above the plasmon, is looked for only where the plasmon lies under 5 eV.", "At 633 nm, depending on the polarisation, it reflects 52% across c and 56% along c, a contrast of 5 points by the unrounded values.", "The absorption of a small sphere of it in water has no strong, clear peak between 0.5 and 5 eV, but rises to 53 μm² per μm³ by 5 eV. The sphere's plasmon needs ε₁ near −3.5 and a small ε₂.", "From 0.3 eV, the lowest energy that is looked at, to 1.43 eV, ε₁ is negative for one polarisation and positive for another, and that is the widest of several such stretches. But to count as hyperbolic it has to be larger in size than ε₂ in both, and no such range is 0.05 eV wide. Within that stretch it comes nearest at 0.44 eV, where ε is −82 + 79i across c and 28 + 34i along c."]}, "run_times": {"this_property": ["r²SCAN single point with independent-particle optics (10 atoms, 300 k-points, 75-point k-mesh for the optics, 149 bands, k·p interpolation between the k-points): 72 s on 4 vCPUs (AMD EPYC)."]}}